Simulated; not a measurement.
{"formula": "K2(HF)4(HF2)F", "space_group": "P2_1/c", "property": "lattice thermal conductivity", "of": {"temperature_K": 300}, "method": {"name": "the phonons' Boltzmann equation with three-phonon, four-phonon and isotope scattering, and wave-like tunnelling between branches, on forces from r²SCAN", "program": "The DFT code, phono3py 4.13 and FourPhonon 1.3, with our own scripts for the force constants", "known_error": "In our tests near 300 K, some in PBEsol, crystals that were too anharmonic for this method or had imaginary modes came out at 0.3 to 4 times the measured value."}, "notes": ["An element's sites are numbered in the order in which the structure lists them.", "Wavevectors q are in the reciprocal axes of the conventional cell.", "The remaining notes are on the crystal's structure and ground state.", "The gap of a halide in r²SCAN is typically 25 to 35% too narrow, by our tests."], "caution": "Some of these results are doubtful; see the notes after them.", "structure": {"cell": {"a": 9.928, "b": 8.264, "c": 8.253, "beta": 101.79}, "sites": [["K", "4e", -0.0029, 0.2493, -0.001], ["K", "4e", 0.4625, 0.734, 0.3653], ["H", "4e", 0.1514, 0.4949, 0.7892], ["H", "4e", 0.1588, 0.5295, 0.2887], ["H", "4e", 0.2879, 0.5174, 0.0246], ["H", "4e", 0.2691, 0.1991, 0.8171], ["H", "4e", 0.2848, 0.5212, 0.62], ["F", "4e", 0.1501, 0.0049, 0.4247], ["F", "4e", 0.1435, 0.1266, 0.7844], ["F", "4e", 0.1506, 0.0048, 0.1492], ["F", "4e", 0.1674, 0.6531, 0.2913], ["F", "4e", 0.3605, 0.2538, 0.8416], ["F", "4e", 0.378, 0.5469, 0.6056], ["F", "4e", 0.3798, 0.5422, 0.0858]], "relaxed_in": "r²SCAN", "starting_structure": "a measured one from the Crystallography Open Database"}, "values": {"conductivity_W_per_m_K": null}, "ground_state": {"method": "r²SCAN", "program": "dft", "energy_above_hull_meV_per_atom": 0, "magnetic_order": "none"}, "notes_on_the_results": {"notes": ["The conductivity isn't settled, since the calculation gives its phonons a mean width of 19.5% of their frequencies, counting none as over 100%, which is too wide for the method, whose limit is 8%. That width may be the method's error, since the crystal has stiff bonds, with phonons up to 3188 cm⁻¹, and where such bonds swing, as in a molecular ion, this method can overstate four-phonon scattering. Without four-phonon scattering, whose calculated rates are unsure once they are so high, the mean width would be 5.7%. The fitted force constants give no imaginary phonon.", "The solution itself came to 1.02 W/(m K), as a mean over directions. That and the figures below may be far off, and count as no values. In our tests, crystals that were too anharmonic mostly came out at 0.4 to 0.9 times their measured conductivities, but CuI at 4 times. The force constants were fitted to the forces in 70 randomly displaced supercells, with Born charges found by perturbation theory with r²SCAN.", "By direction, the solution came to 1.31 W/(m K) along a, 1.00 along b and 0.70 along c, and its principal values are 0.70, 1.00 and 1.35. The lowest lies 3° from c.", "The heat capacity is 2.21 MJ/(m³ K). In displacements as large as classical thermal motion's, the cubic forces are 30% of the harmonic ones. The strongest bonds set that figure, which says little of a loosely held atom. Over all the modes, most of which carry little heat, the phonons' widths are on average 19.5% of their frequencies, and would be 5.7% without four-phonon scattering. Four-phonon collisions make 40% of the scattering of those that carry the heat.", "Half of the heat is carried by phonons below 33 cm⁻¹, and nine tenths below 99, in a spectrum that reaches 3188 and whose widest gap runs from 1642 to 2185. Half is carried by free paths of over 2.9 nm, in modes that hold 0.60% of the heat capacity. Half is carried by phonons that are faster than 1.9 km/s, and half by those that live longer than 1.5 ps. These medians follow whichever modes still carry the heat, so more scattering can raise them.", "By frequency, in steps of 20 cm⁻¹ from zero, the shares of the heat are 14, 50, 19, 5, 3, 2, 2 and 1%, with 4% above 160. By branch, counted from the lowest at each wavevector, the first 6 carry 28, 30, 15, 5, 3 and 1%, and the other 162 together 18%.", "These are the 8 modes with the largest shares of the heat on this mesh of 75 wavevectors, each with its number of equivalent wavevectors, its frequency, speed and lifetime, and their joint share: branch 3 at q = (0, 0, 1/5), ×2, 33 cm⁻¹, 3.8 km/s, 2.7 ps, 6.7%; branch 2 at q = (0, 0, 1/5), ×2, 17 cm⁻¹, 2.0 km/s, 7.5 ps, 5.2%; branch 2 at q = (0, 1/5, 1/5), ×4, 24 cm⁻¹, 2.0 km/s, 2.8 ps, 3.4%; branch 3 at q = (0, 1/5, 0), ×2, 28 cm⁻¹, 3.3 km/s, 1.9 ps, 3.3%; branch 1 at q = (0, 1/5, 1/5), ×4, 23 cm⁻¹, 2.0 km/s, 2.7 ps, 3.3%; branch 3 at q = (0, 1/5, 1/5), ×4, 42 cm⁻¹, 3.1 km/s, 1.1 ps, 3.2%; branch 2 at q = (0, 1/5, 0), ×2, 17 cm⁻¹, 2.1 km/s, 4.2 ps, 3.1%; branch 1 at q = (0, 0, 1/5), ×2, 16 cm⁻¹, 2.0 km/s, 4.3 ps, 2.9%. The modes nearest Γ also stand for the longer waves that the mesh misses, so their shares, and those of the lowest frequencies, depend on the mesh. The four-phonon rates are sampled at random, so the lifetime and share of a mode that is scattered mostly that way can be far off.", "It would be 14% higher without four-phonon scattering, the same with one isotope of each element, and the same by relaxation times, which treat every collision as resisting the flow. Tunnelling between modes gives 85% of it, or 0.86 W/(m K), which is left out of the shares of the heat above. Our own correction for the longest sound waves, which phono3py's mesh samples poorly, gives 3% of the conductivity. In grains of 100 nm, whose walls scatter every phonon, it is 1.01 W/(m K), or 99% as much. That includes 0.86 W/(m K) of tunnelling, which was calculated again with the walls' scattering added to the modes' widths. Of the heat in those grains, tunnelling aside, half is carried below 33 cm⁻¹ and nine tenths below 104, and the lowest three branches carry 72%. With tunnelling, the conductivity within such a grain is 1.31 W/(m K) along a, 0.99 along b and 0.69 along c. Tunnelling isn't calculated again for the mean values without four-phonon scattering and with one isotope of each element, but is held at 0.86 W/(m K).", "By the fitted force constants, the lowest optical mode at Γ is 45 cm⁻¹, moving the atoms mostly along b, with 60% of its kinetic energy on F (16% on F6 and 15% on F7) and 39% on K (25% on K2 and 14% on K1); and the lowest mode of the waves that double the cell, at q = (1/2, 0, 0), is 30 cm⁻¹, moving the atoms mostly along b, with 65% of its kinetic energy on F (15% on F2 and 15% on F1) and 33% on K (33% on K1). Under 40 cm⁻¹ the fit can be off by tens of cm⁻¹, and can hide a weak instability. A mode can be low because its atoms are heavy, so these shares needn't show which atom is held most loosely.", "At 300 K its phonons are strongly damped. Heat then also shifts their frequencies, which is left out, and can change the value by a third or more. The widths and the four-phonon share may be too high, and the conductivity too low, since the crystal has stiff bonds, with phonons up to 3188 cm⁻¹, and where such bonds swing, as in a molecular ion, this method can overstate four-phonon scattering. Hydrogen's zero-point motion is large, and its effect on the force constants is left out. In our test, r²SCAN gave LiH 1.5 times its measured conductivity, and NaH 3 times a pressed pellet's.", "A separate calculation of its harmonic spectrum, by frozen waves, found no imaginary mode at its own wavevectors."]}, "run_times": {"this_property": ["Drawing of randomly displaced supercells: 9 s on 4 vCPUs (Intel Xeon).", "r²SCAN single point, 74 runs: from 8 s (280 atoms, 1 k-point) to 78 s (280 atoms, 4 k-points) on 16 vCPUs, summing to 32 min.", "r²SCAN DFPT permittivity and Born charges with their ground state (56 atoms, 18 k-points, further k-points of its own for the field's response): 37 s on 16 vCPUs (Intel Xeon).", "phono3py and FourPhonon, phonon Boltzmann transport with three-phonon scattering and randomly sampled four-phonon processes, after a fit of force constants to given forces (56 atoms, 75 three-phonon q-points): 24 min on 32 vCPUs (Intel Xeon).", "Together these used 21 vCPU-hours."]}}